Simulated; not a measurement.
{"formula": "ZnS", "space_group": "P6_3mc", "property": "phonon-limited carrier mobility", "of": {"carriers": "holes"}, "method": {"name": "Iterated Boltzmann equation with all phonons and electron–phonon matrix elements in PBEsol at the structure given, dipoles and quadrupoles included, on bands that our own script fitted to HSE06's, with spin–orbit coupling in the bands but not in the permittivities", "program": "ABINIT 10.8.3, and our DFT code for HSE06's bands", "known_error": "It leaves out defects, dopants and two-phonon scattering, and in our tests on ten mobilities it gave 0.7 to 3.2 times the measured value, and typically 1.7 times."}, "notes": ["The conductivity mass is the harmonic mean over three axes.", "Values without an axis are means over directions.", "The acoustic phonons' share is that of the resistivity's mean over directions, on the coarser mesh of wavevectors.", "The remaining notes are on the crystal's structure and ground state.", "The gap in r²SCAN is typically 20 to 30% too narrow, by our tests."], "caution": "Some of these results are doubtful; see the notes after them.", "values": {"drift_mobility_300K_cm2_per_V_s": 39, "drift_mobility_by_axis_300K_cm2_per_V_s": {"a": 44, "c": 30}, "weighted_mobility_300K_cm2_per_V_s": 46, "diffusion_coefficient_300K_cm2_per_s": 1.0, "momentum_relaxation_time_300K_fs": 26, "acoustic_branches_share_of_resistance_to_nearest_5_percent": 10, "conductivity_mass_300K_in_electron_masses": 1.2, "conductivity_mass_by_axis_300K_in_electron_masses": {"a": 1.0, "c": 1.5}, "density_of_states_mass_of_all_valleys_300K_in_electron_masses": 1.1, "effective_density_of_states_300K_1e19_per_cm3": 3.0, "modelled_seebeck_coefficient_at_1e18_per_cm3_300K_microvolt_per_K": 490, "modelled_highest_power_factor_300K_microwatt_per_cm_K2": 8.3, "electronic_permittivity": 5.2, "static_permittivity": 8.3, "highest_phonon_energy_meV": 43}, "structure": {"cell": {"a": 3.806, "c": 6.245}, "sites": [["Zn", "2b", "1/3", "2/3", 0], ["S", "2b", "1/3", "2/3", 0.3743]], "relaxed_in": "r²SCAN", "starting_structure": "a measured one from the Crystallography Open Database"}, "measured": ["The measured hole mass is 1.4 mₑ, along c, for the top (A) valence band (quoted by Karazhanov et al., arXiv:cond-mat/0608107, 2006).", "The measured hole mass is 0.49 mₑ, in the basal plane, for the top (A) valence band (quoted by Karazhanov et al., arXiv:cond-mat/0608107, 2006)."], "ground_state": {"method": "r²SCAN", "program": "our DFT code", "energy_above_hull_meV_per_atom": 0, "magnetic_order": "none"}, "notes_on_the_results": {"notes": ["The holes lie in one valley at Γ. The band nearest the gap holds 91% of the holes, and the next bands hold the rest.", "The permittivities are PBEsol's, with its gap widened by 1.37 eV, as much as HSE06 widens it between PBEsol's edges. 1/ε∞ − 1/ε₀, together with the polar phonons' energy, sets how strongly those of long wavelength scatter. At shorter wavelengths the scattering keeps more of PBEsol's own screening.", "The Seebeck coefficient and the power factor are from a model with these carriers alone, in which the conductivity is a power of the energy, fitted to the Boltzmann equation's solution. The power factor is the highest within the doping that the model covers, at about 7 × 10¹⁹ per cm³. The model leaves out scattering by dopants, screening by their carriers, and phonon drag. In our tests on 19 samples of seven crystals, within the doping that it covers, it gave 0.3 to 1.4 times the measured Seebeck coefficients, and typically 0.8 times. It gave 1.2 to 6 times four measured power factors. Whether a crystal with so wide a gap can be doped that far isn't calculated. With a third as many wavevectors the power factor is 9% higher.", "With PBEsol's own bands (conductivity mass 1.2 mₑ) and electronic permittivity (6.1), the mobility would be about the same. With a third as many wavevectors for the carriers, the mobility changes by under 2%. That is for the mean. The coarser mesh gives 43 in the basal plane and 32 along c."]}, "run_times": {"this_property": ["ABINIT, PBEsol search for band valleys with its ground state (4 atoms, bands with spin–orbit coupling): 8.0 min on 32 vCPUs (AMD EPYC).", "ABINIT, PBEsol DFPT electron–phonon coupling with its ground state and iterative Boltzmann mobilities (4 atoms, 48-point q-mesh, k-meshes up to 52×52×26 near the band edge, bands with spin–orbit coupling): 36 min on 60 vCPUs (AMD EPYC)."]}}